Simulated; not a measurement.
{"formula": "CsVF5", "space_group": "C2/c", "property": "relaxed structure and formation energy", "method": {"name": "r²SCAN+U (U = 1 eV on V)", "program": "dft", "known_error": "On oxides and halides with a U in our tests, it missed measured formation enthalpies by 0.03 eV per atom and volumes by 1% on average. Its competing phases and elements may have used any of our builds. Put on one zero, their energies agreed within 0.13 meV per atom in nine of ten, but about one magnetic run in fifty ended in another state."}, "notes": ["A learned potential took the relaxation's first steps, and DFT finished it. No distortion of lower symmetry was looked for, except any that an order of spins or orbitals brings, so the crystal may be unstable against one.", "The hull is built from a list of measured and predicted phases of these elements, in the same method. Most of those were relaxed by a learned potential and then loosely by DFT, which in a few left the potential's cell as it was.", "The energies of the metals with a U, and of O₂, F₂ and Cl₂, each have a shift that is fitted to measured formation enthalpies.", "In our tests on fluorides of Cr and Co, the method favoured the metal's higher valence by about 0.2 eV per metal atom, which bears on the energy above the hull.", "A label such as F1 counts that element's sites, in the structure's order.", "The formation energy is relative to bcc Cs, V's fitted energy and F₂'s fitted energy.", "In our tests on five chlorides and bromides, the gap in r²SCAN with a U was up to 1.5 eV too narrow. We have tested no fluoride, whose gap may be several eV too narrow.", "r²SCAN+U can choose the wrong magnetic order, or give one to a crystal that really has none.", "A U can give moments to a compound with one d electron that really has none, as it does the metal SrVO₃, and VO₂, whose ions really pair.", "With a U, an order of the d orbitals can distort a crystal far more than it really does."], "caution": "Some of these results are doubtful; see the notes after them.", "values": {"formation_energy_eV_per_atom": -3.113, "energy_above_hull_meV_per_atom": 47, "band_gap_eV": 1.46, "gap_is_direct": true, "least_direct_gap_eV": 1.46, "density_g_per_cm3": 3.53, "volume_Å3_per_atom": 18.76, "magnetic_order": "ferromagnetic", "kind_of_order_is_decided_in_this_method": false, "net_moment_μB_per_formula_unit": 1.0, "dimensions_of_bonding": 3, "is_polar": false, "nearest_neighbours_Å": {"V–F": 1.81, "Cs–F": 3.03}, "neighbours": {"Cs": "9 F (2 at 3.03, 6 at 3.04 and 1 at 3.51 Å) [2 more F at 4.16 Å]", "V": "6 F (4 at 1.81 and 2 at 1.96 Å) [VF₆ octahedron]", "F1": "2 V at 1.96 Å (159° apart) and 1 Cs at 3.51 Å", "F2": "1 V at 1.81 Å and 2 Cs at 3.03 and 3.04 Å", "F3": "1 V at 1.81 Å and 2 Cs at 3.04 Å"}, "shortest_distances_of_other_pairs_Å": {"V–V": 3.85, "Cs–Cs": 3.87}, "lowest_mixture_of_other_formulas": [{"formula": "Cs2VF6", "space_group": "P-3m1", "share_of_atoms": 0.429, "formation_energy_eV_per_atom": -3.184, "structure_is_by_analogy": true}, {"formula": "CsVF6", "space_group": "R-3", "share_of_atoms": 0.381, "formation_energy_eV_per_atom": -3.01, "structure_is_by_analogy": true}, {"formula": "VF3", "space_group": "R-3c", "share_of_atoms": 0.191, "formation_energy_eV_per_atom": -3.193, "structure_is_from": "the Materials Project"}], "energy_above_that_mixture_meV_per_atom": 7}, "structure": {"cell": {"a": 11.329, "b": 8.21, "c": 7.691, "beta": 132.75}, "sites": [["Cs", "4e", 0, 0.471, 0.25], ["V", "4a", 0, 0, 0], ["F", "4e", 0, 0.0434, 0.25], ["F", "8f", 0.005, 0.2173, 0.5434], ["F", "8f", 0.2178, 0.0023, 0.7181]], "relaxed_in": "r²SCAN+U (U = 1 eV on V)", "before_relaxation": {"source": "a calculated one from the Alexandria database", "space_group": "Imma", "cell": {"a": 7.876, "b": 8.436, "c": 8.372}, "sites": [["Cs", "4e", 0, 0.25, 0.7304], ["V", "4c", 0.25, 0.25, 0.25], ["F", "4e", 0, 0.25, 0.2828], ["F", "8g", 0.25, 0.031, 0.25], ["F", "8i", 0.2221, 0.25, 0.0311]]}}, "notes_on_the_results": {"notes": ["The crystal's structure is within 0.1 Å of space group Imma.", "The crystal's relaxation began in space group Imma with 14 atoms in the primitive cell, and didn't keep that symmetry.", "Through its 6 F, V shares corners with 2 V (V–F–V 159°). That count leaves out Cs.", "The crystal lies 47 meV per atom above another structure of this formula, one built by analogy with a form of RbCrF₅, in space group Pmc2_1. That structure has a formation energy of −3.159 eV per atom and 17.4 Å³ per atom, and is listed with 28 atoms in its primitive cell. On its own mesh of k-points, that structure's gap is 1.6 eV in r²SCAN+U (a full calculation may find another magnetic order, and a gap that differs by about 1 eV).", "The magnetic order is undecided, since the lowest states are too close to rank with confidence.", "Occupations of the d shells' natural orbitals, out of 1 for each spin, with U = 1 eV on V: V, majority 0.98, 0.32, 0.25, 0.20 × 2 and minority 0.29, 0.23, 0.18, 0.16, 0.12.", "The electrons with a U may settle in several states, and this is the lowest that a search found in this cell. The orbitals with a U have less symmetry than the starting structure, and the atoms were free to follow.", "The band gap is direct, at a point near k = (0, 0.49, 0). Both edges of the gap belong to the majority spin. Here k is in the reciprocal axes of the conventional cell."]}, "run_times": {"relaxation_and_ground_state": ["The learned potential PET-OMat, first guess at the structure, which DFT may not use (14 atoms): 8 s on 4 vCPUs (AMD EPYC).", "r²SCAN+U single point, 19 runs: from 8 s (14 atoms, 3×3×3 k-mesh, spin-polarised, light settings) to 63 s (28 atoms, 96 k-points, spin-polarised) on 4 vCPUs, summing to 7.1 min.", "r²SCAN+U search for the lowest filling of the orbitals, 3 runs (14 atoms, spin-polarised, light settings): from 11 s (16 k-points) to 3.4 min (2×2×2 k-mesh) on 4 vCPUs (Intel Xeon), summing to 4.3 min.", "r²SCAN+U relaxation, 4 runs (14 atoms, spin-polarised): from 26 s (32 k-points, 2 steps) to 97 s (192 k-points, 2 steps) on 4 vCPUs, summing to 3.9 min.", "r²SCAN+U relaxation, 2 runs (spin-polarised, 2 steps): 21 s (14 atoms, 180 k-points) and 33 s (28 atoms, 96 k-points) on 16 vCPUs (AMD EPYC).", "r²SCAN+U single point with band energies, 2 runs (14 atoms, 192 k-points, spin-polarised): 11 s (bands at 32 k-points) and 20 s (bands at 76 k-points) on 16 vCPUs (AMD EPYC).", "Together these used 85 vCPU-minutes."]}}